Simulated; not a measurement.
{"formula": "CrZn6", "space_group": "Fm-3m", "property": "magnetocrystalline anisotropy and orbital moments", "method": {"name": "r²SCAN with spin–orbit coupling, in the projected form, by second variation, summed by tetrahedra", "program": "dft", "known_error": "On 20 ferromagnetic metals in our tests, given their measured structures and orders, it had the measured easy direction for 16 and the anisotropy constant within a factor of two for 10, but another order can reverse its sign. r²SCAN has no unique form for spins that can tilt. On 60 random magnets with small cells, in the DFT code but with smearing, older PAW data and coarser k-meshes, the spin–orbit part in its multicollinear form, which we trust less, differed from the projected form's by a median of 21%, and had the other sign for 6. In the projected form, second variation came within 10% of self-consistent runs for 56 of the 58 of those that had both."}, "notes": ["The anisotropy is for 0 K, and includes the dipolar energy. We haven't tested the orbital moments against measurements.", "The remaining notes are on the crystal's structure and ground state.", "r²SCAN puts the magnetic metals Cr, Fe and Co too low in energy beside many of their compounds, so one that has been made can seem unstable, most of all where that element is among its competing phases.", "r²SCAN can give a metal moments that are too large, or that the real one lacks, and can choose the wrong order."], "caution": "The crystal's structure or ground state is in some doubt; see the notes after the results.", "structure": {"cell": {"a": 7.535}, "sites": [["Cr", "4a", 0, 0, 0], ["Zn", "24d", 0, 0.25, 0.25]], "relaxed_in": "r²SCAN", "starting_structure": "a guess, made by putting other elements into another crystal's structure, and relaxing or resizing it with learned potentials"}, "values": {"anisotropy_constant_MJ_per_m3": -0.051, "anisotropy_energy_meV_per_magnetic_atom": -0.034, "easy_plane_at_right_angles_to": "c", "direction_is_clear_of_the_k_point_error": true, "orbital_moments_μB": {"spins along c": {"Cr": -0.019}, "spins along a": {"Cr": -0.018}}}, "ground_state": {"method": "r²SCAN", "program": "dft", "energy_above_hull_meV_per_atom": 62, "magnetic_order": "antiferromagnetic"}, "notes_on_the_results": {"notes": ["In the calculated order, spins are opposed in 2/3 of the Cr–Cr pairs at 5.33 Å and in none at 7.53 Å. The real crystal's pattern can be another.", "Spin–orbit coupling is added to the collinear state by second variation. In r²SCAN the spin moments within atomic spheres are Cr ±2.83; Zn ±0.03 and 0.00 μB.", "The spins lie in the plane at right angles to c. Along c they cost 0.0343 meV per magnetic atom more, so K = −0.051 MJ/m³, to within about 0.003 from the k-points and how they are summed. The order has less symmetry than the crystal, and this is for the domain whose spins are reversed by the shortest step along [011] and kept by that along [110].", "In meV per magnetic atom, the energy along a less that along c is made of −0.0181 from spin–orbit coupling in second variation with smearing, −0.0033 from removing the smearing and −0.0129 from the dipolar fields between the atoms (without a sample's shape). Half the change in each element's spin–orbit energy is Cr −0.0294, Zn +0.0116. That splits what two elements cause together equally between them, and would add up to the first part if second order were exact.", "Orbital moments are means over a site's atoms, projected on orthogonalised (Löwdin) atomic orbitals, in second variation, and positive where parallel to the atom's spin.", "The dipolar part is summed over the spin density of the run without spin–orbit coupling. It leaves out each atom's field on itself, taking an atom to be all the points that lie nearest to it. With touching spheres as the atoms, it would be −0.0125 meV per magnetic atom, in place of −0.0129.", "In its projected form, r²SCAN sees the spin density only along the direction that is being tested, so a tilt of the spins away from that direction has no exchange field.", "The finest k-mesh has 1,960 points. The directions' energies are summed on it by tetrahedra, which have no smearing but converge more slowly with the k-mesh. The density, the spin and orbital moments and the elements' shares have a Gaussian smearing of 0.1 eV. The PAW data and the cutoff, of 528 eV, are the defaults of the DFT code.", "The remaining notes are on the crystal's structure and ground state.", "In its magnetic order, a distortion strains the crystal by up to 0.3%, which is averaged out in the structure that is given."]}, "run_times": {"this_property": ["r²SCAN single point (14 atoms, 245 k-points, spin-polarised): 18 s on 4 vCPUs (Intel Xeon).", "NumPy and SciPy, dipolar sum over the spin density: 6 s on 4 vCPUs (Intel Xeon).", "r²SCAN single point with force-theorem magnetic anisotropy, continued from the converged state (14 atoms, 245 k-points, 1,960-point k-mesh for the non-self-consistent bands, spin-polarised): 5.3 min on 4 vCPUs (Intel Xeon).", "Together these used 23 vCPU-minutes."]}}